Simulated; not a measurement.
{"formula": "Ru3Rh", "space_group": "Pmm2", "property": "Bader charges", "method": {"name": "r²SCAN, with Bader's analysis of the density", "program": "our DFT code", "known_error": "In our tests on over 100 crystals, our DFT code's and VASP's mean charges of an element differed by 0.01 e in the median, and by about 0.3 e at most, in perchlorates, where our DFT code's match a calculation with all the electrons."}, "notes": ["A Bader charge is not an oxidation state: in a salt it's usually smaller, and in an alloy it also counts how the atoms share the space.", "Our own script averages the atoms' charges, and gives any maximum of the density on a bond between two like atoms of a non-metal or metalloid to those atoms.", "Electrons between the atoms, as in an electride, count as an atom's unless the density has a maximum there."], "values": {"mean_charges_e": {"Ru": 0.06, "Rh": -0.17}, "mean_basin_volumes_Å3": {"Ru": 13.5, "Rh": 13.7}}, "structure": {"cell": {"a": 2.702, "b": 4.273, "c": 4.688}, "sites": [["Ru", "1a", 0, 0, 0], ["Ru", "1b", 0, 0.5, 0.3306], ["Ru", "1c", 0.5, 0, 0.4986], ["Rh", "1d", 0.5, 0.5, 0.8317]], "relaxed_in": "r²SCAN", "starting_structure": "a calculated one from the Alexandria database"}, "ground_state": {"method": "r²SCAN", "program": "our DFT code", "energy_above_hull_meV_per_atom": 16, "magnetic_order": "none"}, "run_times": {"this_property": ["Our DFT code, r²SCAN single point with Bader charges (4 atoms, 3,740 k-points): 71 s on 4 vCPUs (Intel Xeon)."]}}